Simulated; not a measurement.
{"formula": "AgBSe2", "space_group": "P-1", "property": "refractive index and optical absorption", "method": {"name": "r²SCAN+rVV10 by independent particles, moved to HSE06's gap, without excitons, local fields, phonons or spin–orbit coupling", "program": "dft", "known_error": "In our tests on 54 crystals with direct gaps over 1.2 eV, it missed the refractive index measured below the gap by 3% on average, while Abbe numbers were about a quarter too high, and absorption near the edge was often only half the measured."}, "notes": ["Local fields would lower the index and the absorption most for light polarised perpendicular to its layers. In our tests on four layered semiconductors, that index less the one within the layers was 0.2 to 0.6 too high, so a large birefringence may be half the real one, and a small one many times too small or of the wrong sign.", "The onsets share the error of HSE06's gap. In our tests on 80 compounds of Cu or Ag, HSE06 missed the measured gap by 0.35 eV on average, and was usually too narrow.", "The remaining notes are on the crystal's structure and ground state.", "r²SCAN+rVV10 puts Cu's and Ag's filled d levels too high, so such a compound's gap is typically 0.6 to 1.1 eV too narrow, and can close."], "caution": "Some of these results are doubtful; see the notes after them.", "structure": {"cell": {"a": 4.411, "b": 7.189, "c": 7.056, "alpha": 59.59, "beta": 85.59, "gamma": 88.16}, "sites": [["Ag", "2i", 0.245, 0.1204, 0.5056], ["B", "2i", 0.1033, 0.5802, 0.6024], ["Se", "2i", 0.1013, 0.7085, 0.2771], ["Se", "2i", 0.2682, 0.6894, 0.7714]], "relaxed_in": "r²SCAN+rVV10", "starting_structure": "a calculated one from the Alexandria database"}, "values": {"refractive_index_at_long_wavelengths": 2.48, "electronic_permittivity": 6.14, "refractive_index_at_589_nm": 2.79, "refractive_index_at_589_nm_by_polarisation": {"at 46° from c": 2.5, "at 37° from b": 2.69, "at 44° from c": 3.14}, "birefringence_at_long_wavelengths": 0.278, "birefringence_at_589_nm": 0.638, "abbe_number": null, "onset_of_direct_absorption_at_1_per_μm_eV": 1.72, "onset_above_band_gap_eV": 0.04, "onset_of_direct_absorption_at_10_per_μm_eV": 2.51, "direct_absorption_at_589_nm_per_μm": 2.3, "efficiency_of_an_ideal_solar_cell_0.5_μm_thick_by_direct_absorption_percent": 26.1}, "ground_state": {"method": "r²SCAN+rVV10", "program": "dft", "energy_above_hull_meV_per_atom": 117, "magnetic_order": "none"}, "notes_on_the_results": {"notes": ["Every transition is moved up by 0.55 eV, which makes the least direct gap 1.67 eV, as in HSE06. That is also its band gap.", "The transition across r²SCAN+rVV10's least direct gap, at Γ, is allowed: its Kane energy 2|p|²/m is 1.10 eV, as a mean over polarisations.", "Some polarisation reaches 1 per μm at 1.68 eV, and at 2.43 eV all of them do, a spread of 0.76 eV. The first polarisation lies at 29° from a and the last perpendicular to the ac plane, 78° apart.", "Up to 9 eV, the mean ε₂, smoothed, has peaks of 4.9 at 3.6 eV and 6.3 at 8.1 eV.", "Light of 589 nm lies above the direct gap, so the index there is the real part of a complex one, which we haven't tested and which can change fast with the wavelength. The mean index rises by 0.1796 from 656 to 486 nm, for an Abbe number of 10.0, which doesn't count, since the crystal absorbs at or near those wavelengths.", "Sunlight (AM1.5G) offers 23.2 mA/cm² above the band gap of 1.67 eV, of which a film 500 nm thick on a mirror, with no reflection at its front, absorbs 20.7. With only the radiative loss of a perfect absorber with that gap, a film's efficiency would be 26.1%.", "The remaining notes are on the crystal's structure and ground state.", "Another structure of this formula, one built by analogy with a form of CuBSe₂, in space group I-42d, lies 71 meV per atom below the crystal."]}, "run_times": {"this_property": ["HSE06 single point with band energies (8 atoms, 96 k-points, bands at 1 k-point): 35 s on 16 vCPUs (AMD EPYC).", "r²SCAN+rVV10 single point with independent-particle optics, 2 runs (8 atoms, 96 k-points): 34 s (1 k-point for the optics, 13 empty bands) and 12 min (36 empty bands) on 4 vCPUs (AMD EPYC).", "Together these used 61 vCPU-minutes."]}}